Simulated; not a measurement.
{"formula": "Tl3HgSe2", "space_group": "C2/m", "property": "Bader charges", "method": {"name": "r²SCAN+rVV10, with Bader's analysis of the density", "program": "our DFT code", "known_error": "In our tests on over 100 crystals, our DFT code's and VASP's mean charges of an element differed by 0.01 e in the median, and by about 0.3 e at most, in perchlorates, where our DFT code's match a calculation with all the electrons."}, "notes": ["Sites are numbered by element in the order of the structure's list, and are given only where an element's atoms differ by 0.05 e or more.", "A Bader charge is not an oxidation state: in a salt it's usually smaller, and in an alloy it also counts how the atoms share the space.", "Our own script averages the atoms' charges, and gives any maximum of the density on a bond between two like atoms of a non-metal or metalloid to those atoms.", "Electrons between the atoms, as in an electride, count as an atom's unless the density has a maximum there.", "The values leave out spin–orbit coupling."], "values": {"mean_charges_e": {"Tl": 0.46, "Hg": 0.09, "Se": -0.73}, "charges_of_unlike_sites_e": {"Tl1": 0.45, "Tl2": 0.49, "Tl3": 0.43}, "mean_basin_volumes_Å3": {"Tl": 28.3, "Hg": 27.2, "Se": 29.7}}, "structure": {"cell": {"a": 13.128, "b": 4.238, "c": 13.18, "beta": 110.83}, "sites": [["Tl", "4i", 0.1282, 0, 0.2285], ["Tl", "4i", 0.1371, 0, 0.5532], ["Tl", "4i", 0.3652, 0, 0.9676], ["Hg", "4i", 0.382, 0, 0.2837], ["Se", "4i", 0.1218, 0, 0.8698], ["Se", "4i", 0.377, 0, 0.6179]], "relaxed_in": "r²SCAN+rVV10", "starting_structure": "a calculated one from the Alexandria database"}, "ground_state": {"method": "r²SCAN+rVV10", "program": "our DFT code", "energy_above_hull_meV_per_atom": 48, "magnetic_order": "none"}, "run_times": {"this_property": ["Our DFT code, r²SCAN+rVV10 single point with Bader charges (12 atoms, 288 k-points): 32 s on 16 vCPUs (Intel Xeon)."]}}